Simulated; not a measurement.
{"material": "amorphous SiO₂/largely crystalline HfO₂ with an oxide layer of 75% Nb and 25% Sn", "family": "dipole layers between amorphous silica and largely crystalline hafnia", "design": {"dopant": "Nb", "codopant": "Sn", "share": 25}, "added_cations_1e14_per_cm2": {"Nb": 5.44, "Sn": 1.81}, "method": "Learned potentials made this structure. NEP89 quenched the two films, and PET-MAD relaxed them, and then, with every mass set to 25 u, melted the middle of the stack at 5000 K, held it at 3200 K for 4.5 ps, cooled it to 1400 K in 9 ps and then to 100 K, and relaxed it. r²SCAN at 500 eV (PAW, Γ point, dipole correction) then relaxed it for up to 12 steps, towards 0.12 eV/Å. Atoms tagged 0 stayed where the potentials put them, and those tagged 2 moved as one body. The undoped stacks' and crystalline oxides' values were calculated beforehand in the DFT code, with the same PAW files. A threshold shift is the vacuum step of a blank, which is the same stack with a layer of HfO₂, less this stack's.", "check_against_measurements": "This method missed its check: for six elements, differences between mean shifts were 0.32 V off, where 0.25 was allowed and predicting no change gives 0.44. That supports a large change's direction, and not its size. The other quantities are unchecked. No measured shift was compared for Nb. No measured shift was compared for Sn.", "limits": "There is no silicon channel, gate metal or fixed charge, and the layer was put at the interface by hand. The potentials have no explicit long-range electrostatics. PET-MAD's energies favour large dipoles more than r²SCAN's do, so it probably exaggerates differences between layers. The slab's free faces can set its gap. The melt's height is fixed by an assumed volume for each oxide, which the added thickness mostly repeats.", "note": "This is one small glass. Its step scatters from glass to glass by 0.6 to 1.2 V, depending on the layer, so only the mean of many is a prediction. A state's shares are as the DFT code divides it among the atoms, and another division would give other shares.", "zero_of_the_shifts": "The blank only adds HfO₂ to HfO₂, which should shift nothing, yet its vacuum step lies 0.26 ± 0.05 V from that of the stack with no layer, for an unknown cause. So the zero of these shifts is unsure by about that much, and those from the blank were mostly more negative than the measured ones. This layer's mean shift is negative from the blank and positive from the stack with no layer, so the calculation doesn't show which way it moves a threshold.", "threshold_shift_of_all_cells_V": {"mean": -0.261, "standard_error": 0.077, "cells": 123, "mean_from_the_stack_with_no_layer": 0.012}, "r2SCAN": {"vacuum_step_hafnia_less_silica_eV": -1.256, "slab_gap_eV": 3.698, "highest_filled_state_shares": {"O": 0.95, "Si": 0.0, "Hf": 0.02, "Nb": 0.02, "Sn": 0.0}, "lowest_empty_state_shares": {"O": 0.37, "Si": 0.02, "Hf": 0.02, "Nb": 0.47, "Sn": 0.12}, "threshold_shift_V": 0.305, "largest_force_left_eV_per_angstrom": 0.057, "dopants": {"Nb": {"effective_coordination_number": 4.19, "oxygen_bond_angstrom": 1.885, "share_of_its_oxygens_on_Si": 0.14, "share_of_its_oxygens_on_Hf": 0.43}, "Sn": {"effective_coordination_number": 4.71, "oxygen_bond_angstrom": 2.007, "share_of_its_oxygens_on_Si": 0.4, "share_of_its_oxygens_on_Hf": 0.2}}, "Si_O_Si_bridges": 45, "oxygens_on_one_Si": 6, "O_O_bonds": 0}, "structure_from_the_learned_potentials": {"cell_angstrom": [10.5, 10.5, 30.0], "elements": "O O O O Si O O Si O O O Si O O Si O O Si O O O O O O O O O O Si O Si O Si O O Si O Si O O O O Si O Si O O Si O O Si Si Si O O Si O O O O O Si Si O Si Si O Si Si Si O O O O O O O O O O Hf Hf Hf Hf Hf O Hf O O Hf Hf O O O O O O O O Hf O O O Hf Hf O Hf O O Hf Hf O Hf O O Hf O O O O O O Hf O O Hf Hf Hf O O Hf Hf Hf O Hf O O O O O O O O O Nb Sn O O O O O Nb O O O O O O O O Nb O O Nb Nb Nb O Sn O O O", "tags": "010000101011000010001100101101100111011101101010101010001111111000110110212121212221211122121222221122121221111222212111122112112111222211111221111111111111111111111111111", "positions_angstrom": [[1.927, 1.31, 7.822], [6.91, 9.006, 11.751], [3.949, 4.829, 6.05], [0.362, 1.265, 5.701], [1.901, 1.433, 6.189], [4.692, 8.739, 5.566], [7.204, 4.169, 12.559], [2.369, 4.428, 6.18], [0.822, 1.4, 12.254], [0.579, 6.617, 7.624], [1.05, 6.322, 11.958], [6.026, 5.066, 11.906], [9.398, 4.539, 7.401], [5.057, 4.369, 8.251], [8.849, 8.543, 6.246], [2.846, 0.21, 5.674], [2.906, 6.23, 16.577], [0.757, 1.27, 8.938], [10.086, 7.746, 5.525], [2.122, 8.178, 6.045], [9.415, 10.194, 12.072], [9.047, 5.921, 11.9], [7.41, 8.107, 5.613], [7.438, 3.297, 8.627], [5.33, 2.564, 10.05], [5.612, 6.641, 6.86], [5.072, 8.05, 9.895], [1.632, 9.489, 12.267], [5.364, 5.053, 6.82], [9.784, 3.474, 12.062], [2.24, 6.485, 13.019], [6.166, 9.104, 7.684], [8.04, 3.655, 7.15], [2.016, 3.613, 11.816], [0.054, 5.235, 9.746], [8.732, 8.258, 9.391], [9.86, 1.13, 8.133], [0.516, 10.448, 11.62], [4.423, 1.364, 12.083], [0.611, 2.578, 9.885], [2.357, 2.89, 5.627], [0.806, 0.022, 10.01], [8.764, 4.547, 12.72], [6.804, 4.389, 6.339], [0.656, 2.829, 11.499], [1.598, 4.3, 7.636], [3.965, 9.679, 13.762], [5.981, 8.136, 6.377], [7.028, 1.003, 11.347], [1.528, 5.65, 5.426], [5.46, 1.178, 10.84], [9.491, 1.085, 6.546], [6.066, 3.761, 9.319], [8.904, 10.156, 6.094], [3.611, 9.394, 7.872], [0.962, 7.053, 6.107], [4.992, 7.618, 15.021], [7.52, 7.307, 9.866], [8.391, 9.797, 9.772], [10.034, 7.755, 10.248], [6.312, 4.957, 10.33], [7.951, 10.167, 11.289], [6.334, 7.728, 10.9], [8.875, 8.168, 7.82], [4.966, 9.235, 8.763], [0.256, 5.11, 8.139], [6.069, 6.671, 12.089], [10.304, 6.313, 10.946], [3.306, 9.262, 6.273], [2.844, 8.794, 13.089], [5.096, 0.05, 9.732], [8.444, 2.309, 6.326], [2.604, 6.62, 24.512], [2.583, 0.227, 20.945], [2.6, 1.371, 24.515], [4.638, 4.513, 12.424], [6.102, 9.06, 24.571], [9.568, 0.529, 20.825], [4.349, 1.41, 22.561], [9.767, 8.13, 20.498], [9.603, 5.249, 23.041], [4.352, 2.663, 24.145], [0.854, 7.912, 24.143], [9.595, 4.488, 19.063], [7.851, 7.913, 24.142], [2.931, 8.787, 16.787], [0.927, 6.967, 20.428], [7.692, 0.181, 19.002], [7.852, 1.413, 22.56], [0.853, 2.662, 24.144], [0.987, 1.448, 20.472], [2.603, 9.06, 24.574], [8.888, 9.854, 17.006], [0.854, 4.134, 22.755], [0.848, 1.411, 22.559], [2.603, 3.812, 24.572], [9.601, 6.617, 24.513], [7.85, 6.662, 22.558], [4.337, 4.976, 19.131], [2.476, 9.583, 18.57], [6.101, 6.619, 24.513], [9.603, 3.808, 24.566], [6.056, 8.006, 20.683], [2.605, 10.499, 23.046], [9.481, 9.502, 19.006], [6.102, 1.37, 24.515], [6.102, 5.249, 23.042], [7.464, 3.531, 16.75], [9.566, 5.541, 20.883], [7.808, 6.839, 20.416], [4.381, 1.332, 20.446], [7.852, 9.386, 22.755], [6.102, 10.499, 23.045], [9.603, 9.057, 24.566], [6.103, 3.811, 24.57], [7.653, 1.528, 20.436], [4.35, 6.66, 22.556], [8.235, 3.037, 19.308], [6.088, 0.18, 20.952], [0.526, 3.228, 19.749], [6.161, 5.502, 20.892], [4.352, 4.133, 22.756], [4.352, 7.911, 24.143], [5.889, 2.652, 20.102], [5.694, 5.56, 17.017], [7.853, 2.663, 24.144], [6.123, 9.26, 19.084], [6.278, 4.11, 18.518], [4.352, 9.384, 22.756], [2.551, 8.055, 20.029], [2.426, 4.28, 19.124], [4.452, 6.608, 20.405], [9.604, 10.498, 23.043], [0.856, 9.385, 22.756], [2.603, 5.248, 23.043], [7.852, 4.135, 22.754], [7.861, 8.177, 18.87], [7.827, 5.526, 18.848], [10.071, 4.016, 17.14], [1.999, 7.755, 14.137], [0.764, 0.172, 18.961], [9.603, 1.366, 24.516], [0.851, 6.66, 22.558], [0.578, 8.382, 18.015], [4.603, 6.982, 16.788], [1.268, 7.837, 16.152], [3.25, 2.872, 14.778], [9.052, 1.546, 15.216], [8.839, 4.648, 14.336], [0.036, 9.17, 15.055], [2.646, 0.891, 17.313], [8.998, 10.158, 15.286], [7.271, 9.652, 14.542], [2.57, 5.541, 20.914], [0.891, 5.67, 18.897], [2.863, 2.604, 20.117], [4.362, 10.391, 19.019], [5.811, 9.053, 16.93], [4.971, 2.732, 17.655], [2.417, 3.659, 17.154], [5.467, 9.487, 15.139], [4.726, 7.635, 18.637], [0.53, 3.361, 14.883], [8.984, 3.405, 15.764], [3.775, 2.003, 16.484], [1.628, 4.571, 15.585], [2.517, 5.205, 13.924], [3.546, 2.98, 12.844], [4.959, 0.78, 15.604], [3.343, 7.446, 12.268], [0.49, 6.071, 15.674]]}, "structure_after_r2SCAN": {"cell_angstrom": [10.5, 10.5, 30.0], "elements": "O O O O Si O O Si O O O Si O O Si O O Si O O O O O O O O O O Si O Si O Si O O Si O Si O O O O Si O Si O O Si O O Si Si Si O O Si O O O O O Si Si O Si Si O Si Si Si O O O O O O O O O O Hf Hf Hf Hf Hf O Hf O O Hf Hf O O O O O O O O Hf O O O Hf Hf O Hf O O Hf Hf O Hf O O Hf O O O O O O Hf O O Hf Hf Hf O O Hf Hf Hf O Hf O O O O O O O O O Nb Sn O O O O O Nb O O O O O O O O Nb O O Nb Nb Nb O Sn O O O", "tags": "010000101011000010001100101101100111011101101010101010001111111000110110212121212221211122121222221122121221111222212111122112112111222211111221111111111111111111111111111", "positions_angstrom": [[1.927, 1.31, 7.822], [6.935, 9.024, 11.721], [3.949, 4.829, 6.05], [0.362, 1.265, 5.701], [1.901, 1.433, 6.189], [4.692, 8.739, 5.566], [7.286, 4.173, 12.528], [2.369, 4.428, 6.18], [0.864, 1.397, 12.241], [0.579, 6.617, 7.624], [1.103, 6.269, 11.913], [6.102, 5.073, 11.897], [9.398, 4.539, 7.401], [5.057, 4.369, 8.251], [8.849, 8.543, 6.246], [2.846, 0.21, 5.674], [2.983, 6.118, 16.511], [0.757, 1.27, 8.938], [10.086, 7.746, 5.525], [2.122, 8.178, 6.045], [9.449, 10.193, 12.053], [9.098, 5.955, 11.92], [7.41, 8.107, 5.613], [7.438, 3.297, 8.627], [5.336, 2.574, 10.056], [5.612, 6.641, 6.86], [5.091, 8.049, 9.891], [1.658, 9.47, 12.263], [5.364, 5.053, 6.82], [9.877, 3.512, 12.043], [2.303, 6.429, 12.961], [6.166, 9.104, 7.684], [8.04, 3.655, 7.15], [2.121, 3.566, 11.722], [0.041, 5.233, 9.736], [8.764, 8.263, 9.392], [9.86, 1.13, 8.133], [0.554, 10.443, 11.615], [4.477, 1.35, 12.086], [0.618, 2.578, 9.872], [2.357, 2.89, 5.627], [0.83, 0.02, 10.003], [8.839, 4.559, 12.707], [6.804, 4.389, 6.339], [0.722, 2.824, 11.481], [1.598, 4.3, 7.636], [4.037, 9.598, 13.682], [5.981, 8.136, 6.377], [7.068, 1.016, 11.314], [1.528, 5.65, 5.426], [5.493, 1.179, 10.828], [9.491, 1.085, 6.546], [6.071, 3.767, 9.319], [8.904, 10.156, 6.094], [3.611, 9.394, 7.872], [0.962, 7.053, 6.107], [5.049, 7.532, 14.938], [7.553, 7.31, 9.862], [8.423, 9.804, 9.754], [10.071, 7.763, 10.24], [6.344, 4.968, 10.314], [7.985, 10.18, 11.266], [6.363, 7.733, 10.887], [8.875, 8.168, 7.82], [4.966, 9.235, 8.763], [0.256, 5.11, 8.139], [6.13, 6.677, 12.082], [10.336, 6.318, 10.934], [3.306, 9.262, 6.273], [2.883, 8.738, 13.035], [5.117, 0.055, 9.719], [8.444, 2.309, 6.326], [2.667, 6.59, 24.415], [2.651, 0.178, 20.855], [2.663, 1.341, 24.418], [4.725, 4.509, 12.43], [6.165, 9.031, 24.474], [9.63, 0.466, 20.726], [4.412, 1.381, 22.464], [9.824, 8.076, 20.417], [9.666, 5.219, 22.944], [4.415, 2.634, 24.048], [0.916, 7.883, 24.045], [9.665, 4.423, 18.955], [7.914, 7.884, 24.045], [2.983, 8.673, 16.718], [0.981, 6.906, 20.32], [7.743, 0.128, 18.905], [7.914, 1.383, 22.463], [0.916, 2.633, 24.046], [1.055, 1.393, 20.376], [2.666, 9.031, 24.477], [8.97, 9.818, 16.928], [0.917, 4.105, 22.657], [0.911, 1.382, 22.462], [2.666, 3.782, 24.475], [9.664, 6.588, 24.416], [7.912, 6.633, 22.461], [4.402, 4.895, 19.054], [2.543, 9.526, 18.477], [6.164, 6.59, 24.415], [9.666, 3.779, 24.469], [6.119, 7.944, 20.583], [2.668, 10.469, 22.949], [9.544, 9.453, 18.928], [6.165, 1.341, 24.418], [6.165, 5.22, 22.944], [7.573, 3.439, 16.682], [9.637, 5.488, 20.778], [7.882, 6.781, 20.312], [4.448, 1.266, 20.345], [7.915, 9.356, 22.658], [6.165, 10.47, 22.948], [9.666, 9.028, 24.469], [6.166, 3.781, 24.472], [7.717, 1.463, 20.343], [4.413, 6.631, 22.458], [8.293, 2.99, 19.243], [6.15, 0.124, 20.856], [0.584, 3.185, 19.695], [6.232, 5.443, 20.796], [4.415, 4.104, 22.658], [4.415, 7.882, 24.046], [5.953, 2.588, 20.027], [5.767, 5.468, 16.929], [7.916, 2.634, 24.046], [6.188, 9.19, 18.987], [6.355, 4.031, 18.447], [4.415, 9.354, 22.659], [2.609, 8.0, 19.945], [2.488, 4.219, 19.033], [4.516, 6.539, 20.303], [9.667, 10.469, 22.946], [0.919, 9.356, 22.659], [2.666, 5.219, 22.945], [7.915, 4.106, 22.656], [7.931, 8.12, 18.773], [7.905, 5.475, 18.743], [10.2, 3.869, 17.06], [2.068, 7.684, 14.087], [0.834, 0.112, 18.868], [9.666, 1.337, 24.418], [0.914, 6.63, 22.461], [0.63, 8.298, 17.956], [4.673, 6.886, 16.7], [1.318, 7.731, 16.102], [3.345, 2.837, 14.737], [9.136, 1.461, 15.104], [8.93, 4.613, 14.32], [0.115, 9.063, 15.01], [2.722, 0.787, 17.192], [9.085, 10.071, 15.203], [7.363, 9.547, 14.483], [2.623, 5.487, 20.811], [0.95, 5.61, 18.783], [2.918, 2.503, 19.942], [4.427, 10.317, 18.928], [5.868, 8.96, 16.837], [5.077, 2.629, 17.576], [2.508, 3.557, 17.086], [5.547, 9.398, 15.048], [4.79, 7.555, 18.546], [0.629, 3.27, 14.776], [9.08, 3.302, 15.688], [3.872, 1.91, 16.406], [1.706, 4.462, 15.528], [2.576, 5.132, 13.847], [3.621, 2.987, 12.809], [5.04, 0.69, 15.514], [3.372, 7.404, 12.185], [0.561, 5.968, 15.63]]}, "run_times": ["melt and quench of 2 cells with the learned potential PET-MAD, 64 runs (171 atoms): 3,361 to 6,929 s each on 4 vCPUs (AMD EPYC, Intel Xeon).", "r²SCAN relaxation, 128 runs (171 atoms): 155 to 892 s each on 16 vCPUs (AMD EPYC, Intel Xeon).", "HSE06 single point, 4 runs (171 atoms): 633 to 824 s each on 16 vCPUs (AMD EPYC, Intel Xeon)."]}